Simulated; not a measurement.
{"formula": "LaZnGaAl2", "space_group": "I-4m2", "property": "Bader charges", "method": {"name": "r²SCAN, with Bader's analysis of the density", "program": "our DFT code", "known_error": "In our tests on over 100 crystals, our DFT code's and VASP's mean charges of an element differed by 0.01 e in the median, and by about 0.3 e at most, in perchlorates, where our DFT code's match a calculation with all the electrons."}, "notes": ["A Bader charge is not an oxidation state: in a salt it's usually smaller, and in an alloy it also counts how the atoms share the space.", "Our own script averages the atoms' charges, and gives any maximum of the density on a bond between two like atoms of a non-metal or metalloid to those atoms.", "Electrons between the atoms, as in an electride, count as an atom's unless the density has a maximum there."], "structure": {"cell": {"a": 4.392, "c": 10.587}, "sites": [["La", "2a", 0, 0, 0], ["Zn", "2c", 0, 0.5, 0.25], ["Ga", "2d", 0, 0.5, 0.75], ["Al", "4e", 0, 0, 0.379]], "relaxed_in": "r²SCAN", "starting_structure": "a calculated one from the Open Quantum Materials Database"}, "values": {"mean_charges_e": {"La": 1.41, "Zn": -0.95, "Ga": -1.37, "Al": 0.45}, "mean_basin_volumes_Å3": {"La": 23.6, "Zn": 21.6, "Ga": 25.3, "Al": 15.8}}, "ground_state": {"method": "r²SCAN", "program": "our DFT code", "energy_above_hull_meV_per_atom": 49, "magnetic_order": "none"}, "run_times": {"this_property": ["Our DFT code, r²SCAN single point with Bader charges (5 atoms, 864 k-points): 20 s on 4 vCPUs (AMD EPYC)."]}}